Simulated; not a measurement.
{"formula": "Al2Te5", "space_group": "C2/m", "property": "point defect", "of": {"defect": "Al vacancy"}, "method": {"name": "HSE06 supercell at one k-point, with the atoms held where r²SCAN+rVV10 left them after a search in PBEsol, and corrected for its size", "program": "VASP 6.6.1, with our DFT code for the band gap and the permittivities, and pydefect 0.10.1 for the correction", "known_error": "This sort of defect wasn't checked systematically, but donors' levels deeper than 0.1 eV were 0.3 eV from measured ones on average, and anion vacancies' 0.5 eV."}, "notes": ["Charges from +3 to −3 were calculated, in a supercell of 49 atoms whose images lie 9.9 Å apart. There, at one mean-value k-point, away from Γ, VASP relaxed 23 defect structures with PBEsol, and then, with r²SCAN+rVV10, the best at each charge that the defect held. A relaxation stops, often at its first step in the second functional, once it is predicted to gain under 4 meV more in the first or 8 meV in the second, and that gain is counted. One that runs out of steps may have up to 50 meV left. The size correction (after Kumagai and Oba) uses a static permittivity of 8 to 55 by axis.", "Only the nearest neighbours are listed, so longer bonds may be left out.", "The remaining notes are on the crystal's structure and ground state.", "Without spin–orbit coupling, a narrow gap in r²SCAN+rVV10 of a compound of Sb, Te, Hg or Tl can be too wide as well as too narrow."], "caution": "Some of these results are doubtful; see the notes after them.", "structure": {"cell": {"a": 13.705, "b": 4.168, "c": 9.945, "beta": 126.79}, "sites": [["Al", "4i", 0.3726, 0, 0.5972], ["Te", "2a", 0, 0, 0], ["Te", "4i", 0.182, 0, 0.607], ["Te", "4i", 0.4116, 0, 0.1242]], "relaxed_in": "r²SCAN+rVV10", "starting_structure": "a calculated one from the Materials Project"}, "values": {"host_band_gap_eV": 1.43, "stable_charges": null, "transition_levels": [{"charges": "+1/-2", "above_valence_band_eV": null, "below_conduction_band_eV": null}, {"charges": "-2/-3", "above_valence_band_eV": 0.91, "below_conduction_band_eV": 0.51}]}, "ground_state": {"method": "r²SCAN+rVV10", "program": "our DFT code", "energy_above_hull_meV_per_atom": 0, "magnetic_order": "none"}, "notes_on_the_results": {"notes": ["VASP then ran HSE06 on six of the defect's structures and on the perfect cell, with the atoms held. Those are the states that were stable in r²SCAN or might become so, and the hybrid hasn't tested any other charge. The valence-band top is the perfect cell's highest level, moved by r²SCAN's step from its k-point to the true top, and the gap of 1.4 eV is HSE06's by our DFT code. These values leave out spin–orbit coupling, which narrows the ground state's gap by 0.03 eV.", "As the Fermi level rises through the gap, the defect's charge seems to go from +1 to −2, then −3. (+1/−2) isn't settled: at a charge of 0, not every starting structure settled in the search for a distortion that traps its hole. The charge of +1 may not be stable at all, since the state at a charge of 0 may lie lower. (−2/−3) lies 0.91 eV above the valence-band top and 0.51 eV below the conduction-band bottom.", "Counting from the valence-band top, the study from r²SCAN+rVV10's energies, in the same gap, has (+1/−2) unsettled at 0.53 eV; (−2/−3) at 1.00 eV.", "At a charge of +1, one Te atom nearby moves 2.2 Å, into the empty site, and then has 2 Te at 2.81 Å. At a charge of −2, with one unpaired electron and 56% of the atoms' spin on one Te, its 4 nearest Te (at first 2.57 to 2.68 Å away) move by up to 0.3 Å outwards and 0.3 Å inwards. At a charge of −3, its 4 nearest Te (at first 2.57 to 2.68 Å away) move by up to 0.3 Å outwards.", "Not every starting structure settled in the search for a distortion that traps a hole at a charge of −1, so a lower state at a charge of 0 may have been missed.", "These further numbers aren't settled. By HSE06's own states, at +3, +2, +1, −1, −2 and −3, (+1/−2) lies 0.63 eV above the valence-band top.", "The study in r²SCAN has these doubts, which the hybrid hasn't tested. Two or more of the vacancy's holes can bond the anions around it in many ways, and the search began from few of those. In our tests on cations' vacancies a wider one lowered some states by over 1 eV, and changed the stable charges of 25 of 38, mostly by adding a positive one low in the gap. So at the charges that hold that many holes the energy may be too high, and a stable charge or a level may be missing or wrong."]}, "run_times": {"this_property": ["Our DFT code, r²SCAN single point, 2 runs (7 atoms): 9 s (48 k-points) and 14 s (180 k-points) on 4 vCPUs (AMD EPYC).", "Our DFT code, r²SCAN single point with band energies, 4 runs (7 atoms): from 9 s (48 k-points, bands at 10 k-points) to 16 s (48 k-points, bands at 61 k-points) on 4 vCPUs (AMD EPYC), summing to 54 s.", "Our DFT code, HSE06 single point with band energies (7 atoms, 81 k-points, bands at 8 k-points): 2.5 min on 16 vCPUs (AMD EPYC).", "Our DFT code, r²SCAN DFPT Γ-point phonons, permittivity and Born charges with their ground state (7 atoms, 81 k-points, 192-point k-mesh for the density and further k-points of its own for the field's response): 77 s on 16 vCPUs (AMD EPYC).", "pydefect, finite-size charge corrections, 37 runs: 2 to 4 s each on 4 vCPUs, summing to 1.7 min.", "Its runs, timed or not, include those on the perfect crystal, and the semilocal search for the defect's structures."]}}